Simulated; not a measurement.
{"formula": "BaTi2O5", "space_group": "C2/m", "property": "orbital make-up of the electronic states", "method": {"name": "r²SCAN, with Löwdin's projections of the states", "program": "our DFT code", "known_error": "In our tests on 61 crystals, our DFT code and VASP agreed within 0.05 eV on a centre and 1 point on a share nine times in ten, but another choice of orbitals often changes a share by 10 to 60% of itself, and typically moves a centre by 0.1 eV, or by 0.3 for an early metal's d and 0.7 for a metal's p."}, "notes": ["Our DFT code projects the states on free atoms' orbitals, made orthogonal by Löwdin's method, and our own script averages over energy, so counts and shares are approximate.", "A shell's centre is the mean energy of the middle 80% of its filled states, over all its element's atoms, and its marks are the means around their 10% and 90% points. Its count includes its share of the bonds, so a formally empty shell has one too.", "What a shell has below the lowest energy that is counted, as in the 2s bands of N, O and F, is left out, so its count can be short.", "Energies are from the valence-band top, and states are counted down to −12 eV, or −17 for Ba 5p. A shell may have gaps between its marks, so its centre is a mean and needn't be a level. Weight in a distant band can pull a mark far out, and the centre too.", "The shares of the highest filled and the lowest empty state are means over any states that are degenerate with them. Those within 0.3 eV can differ, since a flatter band nearby can outweigh that state.", "The rest of the states lies in shells that aren't named, such as most elements' outer s, or in no orbital, as between the atoms. Most metals' empty p shells aren't projected on, so their neighbours' counts and shares take in part of that weight.", "The empty d shell of Ba is projected on for the shares, and not for the counts.", "The d shell of Ba is wide enough to take in part of the neighbours' states, so its weight in the filled states can be too high.", "These states are calculated without spin–orbit coupling, which would split Ba 5p.", "The remaining notes are on the crystal's structure and ground state.", "A measured crystal that otherwise matches it is reported with a distortion to a lower symmetry, which the calculated one lacks.", "A real form can lie above another if it is made at high pressure or temperature. DFT can also misrank two forms, as r²SCAN puts rutile above anatase, and hcp Co above bcc.", "The gap in r²SCAN is typically 20 to 30% too narrow, by our tests."], "caution": "The crystal's structure or ground state is in some doubt; see the notes after the results.", "values": {"filled_shells": {"Ba 5p": {"electrons_per_atom": 5.9, "centre_eV": -10.34, "lower_mark_eV": -10.6, "upper_mark_eV": -8.9}, "Ti 3d": {"electrons_per_atom": 2.0, "centre_eV": -3.22, "lower_mark_eV": -4.6, "upper_mark_eV": -1.6}, "O 2p": {"electrons_per_atom": 5.0, "centre_eV": -2.4, "lower_mark_eV": -4.3, "upper_mark_eV": -0.8}}, "shares_within_0.3_eV_of_the_valence_band_top_percent": {"O 2p": 95, "Ti 3d": 2, "Ba 5d": 1, "the rest": 1}, "shares_within_0.3_eV_of_the_conduction_band_bottom_percent": {"Ti 3d": 93, "O 2p": 5, "Ba 5d": 1, "the rest": 1}, "shares_of_the_highest_filled_state_percent": {"O 2p": 96, "Ti 3d": 2, "the rest": 1}, "shares_of_the_lowest_empty_state_percent": {"Ti 3d": 95, "O 2p": 3, "Ba 5d": 1}}, "structure": {"cell": {"a": 16.939, "b": 3.885, "c": 9.524, "beta": 103.04}, "sites": [["Ba", "2a", 0, 0, 0], ["Ba", "4i", 0.1312, 0, 0.4843], ["Ti", "4i", 0.2945, 0, 0.1268], ["Ti", "4i", 0.333, 0, 0.8031], ["Ti", "4i", 0.4617, 0, 0.2907], ["O", "2d", 0, 0.5, 0.5], ["O", "4i", 0.0344, 0, 0.7085], ["O", "4i", 0.1756, 0, 0.1619], ["O", "4i", 0.2353, 0, 0.8995], ["O", "4i", 0.2887, 0, 0.622], ["O", "4i", 0.3479, 0, 0.3133], ["O", "4i", 0.3923, 0, 0.0747], ["O", "4i", 0.4417, 0, 0.7882]], "relaxed_in": "r²SCAN", "starting_structure": "a calculated one from the Materials Project"}, "ground_state": {"method": "r²SCAN", "program": "our DFT code", "energy_above_hull_meV_per_atom": 8, "magnetic_order": "none"}, "notes_on_the_results": {"notes": ["The highest energy at which Ba 5p holds most of the states is −9.98 eV, and the next band begins 4.75 eV above that.", "The remaining notes are on the crystal's structure and ground state.", "Another structure of this formula, one from the Materials Project in space group Pnma, lies 6 meV per atom below the crystal."]}, "run_times": {"this_property": ["Our DFT code, r²SCAN single point with density of states, 2 runs (24 atoms, 147 k-points, 1,350-point k-mesh for the density of states): 72 to 93 s each on 16 vCPUs (AMD EPYC).", "Of these, the runs added for the analysis of the shells used 25 vCPU-minutes.", "Of these, the runs added for the analysis of the band edges used 19 vCPU-minutes."]}}